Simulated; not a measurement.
{"formula": "CsLi2Cd2F7", "space_group": "Imm2", "property": "effective masses", "method": {"name": "r²SCAN without spin–orbit coupling or phonons, as the bare bands' conductivity masses, averaged over each edge's carriers at 300 K", "program": "The DFT code and BoltzTraP2 26.3.1", "known_error": "In our tests against HSE06 with spin–orbit coupling, r²SCAN's mean masses were 8% off for the electrons of 12 semiconductors and 13% off for the holes of nine, which were mostly too light."}, "notes": ["A carrier's mass is the harmonic mean over directions.", "The distance to the next band is the least at one k-point, among the states within 0.1 eV of the edge.", "Values are capped at 50 mₑ. A heavier mass is only rough, and the interpolation's noise can make it far too light.", "Coordinates of k are in the reciprocal axes of the conventional cell.", "The remaining notes are on the crystal's structure and ground state.", "The gap of a halide in r²SCAN is typically 25 to 35% too narrow, by our tests."], "structure": {"cell": {"a": 4.395, "b": 17.784, "c": 4.414}, "sites": [["Cs", "2a", 0, 0, 0], ["Li", "4d", 0, 0.2502, 0.4796], ["Cd", "4d", 0, 0.3754, 0.9994], ["F", "2b", 0, 0.5, 0.0005], ["F", "4d", 0, 0.1338, 0.5011], ["F", "4d", 0, 0.2524, 0.0203], ["F", "4d", 0, 0.3667, 0.5007]], "relaxed_in": "r²SCAN", "starting_structure": "a calculated one from the Alexandria database"}, "values": {"electron_mass_mₑ": 0.51, "electron_masses_by_direction_mₑ": {"along a": 0.48, "along c": 0.48, "along b": 0.59}, "electron_density_of_states_mass_mₑ": 0.51, "effective_density_of_conduction_states_at_300_K_per_cm3": 9e+18, "conduction_bottom_at": "Γ", "distance_to_the_next_conduction_band_eV": 1.76, "hole_mass_mₑ": 1.2, "hole_masses_by_direction_mₑ": {"along a": 0.76, "along c": 0.81, "along b": "over 50"}, "hole_density_of_states_mass_mₑ": 3.8, "effective_density_of_valence_states_at_300_K_per_cm3": 1.8e+20, "valence_top_at": "zone-boundary point k = (0.5, 0, 0.5)", "distance_to_the_next_valence_band_eV": 0.0}, "ground_state": {"method": "r²SCAN", "program": "dft", "energy_above_hull_meV_per_atom": 80, "magnetic_order": "none"}, "notes_on_the_results": {"notes": ["Holes, whose edge lies at the zone-boundary point k = (0.5, 0, 0.5): 0.76 mₑ along a, 0.81 along c and 22000 along b, with a harmonic mean of 1.18. Their density-of-states mass, with all bands and valleys, is 3.76 mₑ. Two bands meet at the edge, to within 5 meV."]}, "run_times": {"this_property": ["r²SCAN single point with band energies, 2 runs (12 atoms, 48 k-points): 7 s (bands at 1 k-point) and 16 s (bands at 62 k-points) on 4 vCPUs (Intel Xeon).", "r²SCAN single point with band energies, 4 runs (12 atoms, 48 k-points): from 15 s to 30 s (both of those: bands at 320 k-points) on 16 vCPUs, summing to 90 s.", "BoltzTraP2, band interpolation and Boltzmann transport (12 atoms, 4 bands, 559 irreducible k-points): 5 s on 4 vCPUs (Intel Xeon).", "Together these used 26 vCPU-minutes."]}}